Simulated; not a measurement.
{"formula": "Mn2AgAu6", "space_group": "C2/m", "property": "relaxed structure and formation energy", "method": {"name": "r²SCAN", "program": "dft", "known_error": "On magnetic metals in our tests, it missed measured formation enthalpies by 0.08 eV per atom and volumes by 2% on average. Its competing phases and elements may have used any of our builds. Put on one zero, their energies agreed within 0.13 meV per atom in nine of ten, but about one magnetic run in fifty ended in another state."}, "notes": ["A learned potential took the relaxation's first steps, and DFT finished it. No distortion of lower symmetry was looked for, except any that an order of spins or orbitals brings, so the crystal may be unstable against one.", "The values with spin–orbit coupling rest on a further run, with no atom moved and the spins started along c. All the others leave it out.", "The hull is built from a list of measured and predicted phases of these elements, in the same method. Most of those were relaxed by a learned potential and then loosely by DFT, which in a few left the potential's cell as it was.", "In our tests the cohesive energies of 22 transition metals missed by 0.4 eV per atom on average, and a compound carries its elements' errors in proportion.", "The states at the Fermi level are averaged over about 0.1 eV.", "A label such as Au1 counts that element's sites, in the structure's order.", "The formation energy is relative to antiferromagnetic δ-Mn (lower in r²SCAN than its usual form), fcc Ag and fcc Au.", "Our list of phases has no other structure of this formula, so none was compared.", "r²SCAN can give a metal moments that are too large, or that the real one lacks, and can choose the wrong order."], "structure": {"cell": {"a": 12.405, "b": 3.995, "c": 6.523, "beta": 108.56}, "sites": [["Mn", "4i", 0.4407, 0, 0.6621], ["Ag", "2a", 0, 0, 0], ["Au", "4i", 0.1045, 0, 0.6638], ["Au", "4i", 0.2185, 0, 0.3354], ["Au", "4i", 0.3377, 0, -0.0005]], "relaxed_in": "r²SCAN", "before_relaxation": {"source": "a calculated one from the Alexandria database", "space_group": "C2/m", "cell": {"a": 12.53, "b": 3.97, "c": 6.661, "beta": 109.29}, "sites": [["Mn", "4i", 0.4398, 0, 0.6638], ["Ag", "2a", 0, 0, 0], ["Au", "4i", 0.1039, 0, 0.6619], ["Au", "4i", 0.2199, 0, 0.3347], ["Au", "4i", 0.3383, 0, 0.0013]]}}, "values": {"formation_energy_eV_per_atom": -0.182, "energy_above_hull_meV_per_atom": 41, "cohesive_energy_eV_per_atom": 3.5, "band_gap_eV": 0.0, "states_at_fermi_level_per_eV_per_atom": 0.29, "unenhanced_sommerfeld_coefficient_mJ_per_K2_per_mol_of_atoms": 0.69, "density_g_per_cm3": 15.17, "volume_Å3_per_atom": 17.02, "magnetic_order": "antiferromagnetic", "kind_of_order_is_decided_in_this_method": true, "net_moment_μB_per_formula_unit": 0.0, "formation_energy_with_spin_orbit_eV_per_atom": -0.189, "band_gap_with_spin_orbit_eV": 0.0, "states_at_fermi_level_with_spin_orbit_per_eV_per_atom": 0.3, "dimensions_of_bonding": 3, "is_polar": false, "nearest_neighbours_Å": {"Au–Au": 2.79, "Mn–Au": 2.81, "Ag–Au": 2.84}, "neighbours": {"Mn": "9 Au at 2.81 to 2.93 Å, 2 Ag at 2.89 Å and 1 Mn at 2.93 Å [cuboctahedron]", "Ag": "8 Au (4 at 2.84, 2 at 2.88 and 2 at 2.89 Å) and 4 Mn at 2.89 Å [cuboctahedron]", "Au1": "7 Au at 2.79 to 3.02 Å, 4 Mn (2 at 2.84 and 2 at 2.85 Å) and 1 Ag at 2.88 Å [cuboctahedron]", "Au2": "3 Mn (2 at 2.81 and 1 at 2.90 Å), 8 Au at 2.85 to 3.01 Å and 1 Ag at 2.89 Å [cuboctahedron]", "Au3": "2 Ag at 2.84 Å, 2 Mn at 2.88 and 2.93 Å and 8 Au at 2.88 to 3.02 Å [cuboctahedron]"}, "shortest_distances_of_other_pairs_Å": {"Ag–Ag": 3.99}, "lowest_mixture_of_other_formulas": [{"formula": "MnAu2", "space_group": "I4/mmm", "share_of_atoms": 0.5, "formation_energy_eV_per_atom": -0.299, "structure_is_from": "the Materials Project"}, {"formula": "MnAu4", "space_group": "I4/m", "share_of_atoms": 0.278, "formation_energy_eV_per_atom": -0.199, "structure_is_from": "the Materials Project"}, {"formula": "AgAu", "space_group": "P4/mmm", "share_of_atoms": 0.222, "formation_energy_eV_per_atom": -0.079, "structure_is_by_analogy": true}], "energy_above_that_mixture_meV_per_atom": 41}, "run_times": {"relaxation_and_ground_state": ["The learned potential PET-OMat, first guess at the structure, which DFT may not use (9 atoms): 9 s on 4 vCPUs (Intel Xeon).", "r²SCAN single point (9 atoms, 72 k-points, spin-polarised): 14 s on 4 vCPUs (AMD EPYC).", "r²SCAN single point, 14 runs (spin-polarised): from 10 s (9 atoms, 288 k-points, light settings) to 41 s (18 atoms, 308 k-points) on 16 vCPUs (AMD EPYC), summing to 5.2 min.", "r²SCAN relaxation, 4 runs (spin-polarised): from 25 s (9 atoms, 270 k-points, 6 steps) to 55 s (18 atoms, 308 k-points, 4 steps) on 16 vCPUs (AMD EPYC), summing to 2.4 min.", "r²SCAN single point with band energies (18 atoms, 308 k-points, bands at 232 k-points, spin-polarised): 79 s on 16 vCPUs (AMD EPYC).", "r²SCAN single point with density of states (18 atoms, 72 k-points, 576-point k-mesh for the density of states, spin-polarised): 45 s on 16 vCPUs (AMD EPYC).", "r²SCAN+SOC single point with density of states (18 atoms, 72 k-points, 576-point k-mesh for the density of states): 3.0 min on 16 vCPUs (AMD EPYC).", "Together these used 3.4 vCPU-hours."]}}